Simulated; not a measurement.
{"formula": "CeIrAl4Si2", "space_group": "P4/mmm", "property": "magnetic moments under pressure", "method": {"name": "r²SCAN, from cells of slightly less and more volume with the shape and atoms relaxed, at 0 K", "program": "dft", "known_error": "In our tests of r²SCAN on three strongly magnetic metals, the net moment's fall with pressure was within 12% of the measured one in two of them, but three times too small in YFe₂, and in 29 crystals whose d ln m/d ln V was 1 or more, another meta-GGA found no magnetic order in half, and typically differed by a factor of two in the rest."}, "notes": ["The values leave out spin–orbit coupling.", "The remaining notes are on the crystal's structure and ground state.", "r²SCAN leaves the 4f electron of trivalent Ce at the Fermi level, which can make an insulator a metal. A partly filled 4f shell has several states in r²SCAN, and a calculation can end in one that is up to 0.1 eV per atom above the lowest.", "r²SCAN can give a metal moments that are too large, or that the real one lacks, and can choose the wrong order."], "caution": "The crystal's structure or ground state is in some doubt; see the notes after the results.", "values": {"log_moment_slope_with_log_volume": 0.94, "hydrostatic_bulk_modulus_GPa": 107}, "structure": {"cell": {"a": 4.238, "c": 8.006}, "sites": [["Ce", "1a", 0, 0, 0], ["Ir", "1b", 0, 0, 0.5], ["Al", "4i", 0, 0.5, 0.3326], ["Si", "2h", 0.5, 0.5, 0.1428]], "relaxed_in": "r²SCAN", "starting_structure": "a calculated one from the Materials Project"}, "ground_state": {"method": "r²SCAN", "program": "dft", "energy_above_hull_meV_per_atom": 0, "magnetic_order": "antiferromagnetic", "kind_of_order_is_decided_in_this_method": false}, "notes_on_the_results": {"notes": ["With 2% less and more volume (steps of 0.02 in ln V), and the shape and atoms relaxed, in the same magnetic order, the pressure changes by +2.23 and −2.06 GPa, which is a bulk modulus of 107 GPa. Each 1% of volume changes a by 0.31% and c by 0.37%.", "The integral of the spin density's size, which is 0.14 μB per atom, changes by −2.04% when squeezed and by +1.72% when stretched, so d ln m/d ln V is 0.94.", "The remaining notes are on the crystal's structure and ground state.", "The magnetic order is undecided, since the lowest states are too close to rank with confidence.", "In its magnetic order, a distortion strains the crystal by up to 0.4%, which is averaged out in the structure that is given."]}, "run_times": {"this_property": ["r²SCAN relaxation in a fixed cell, 6 runs (16 atoms, 300 k-points, spin-polarised): from 51 s (2 steps) to 77 s (4 steps) on 16 vCPUs (AMD EPYC), summing to 6.3 min."]}}